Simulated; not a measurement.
{"formula": "ZrP2S6", "space_group": "Fdd2", "property": "second-order optical susceptibility", "method": {"name": "r²SCAN perturbation theory to third order, for the electrons at low frequency with the ions held, on the structure from r²SCAN+rVV10", "program": "The DFT code, with our own scripts for the figures over directions", "known_error": "In our tests on 17 crystals with gaps over 1.5 eV in r²SCAN, a main entry was typically 15% from the one measured with infrared light and at worst 3 times it, in NaNO₂, and small entries were far rougher."}, "notes": ["The response has local fields but no excitons, and keeps r²SCAN's own gap, which is about 2.4 eV on its k-mesh, though a mesh can miss the band edges.", "d is half of χ⁽²⁾, in Voigt's notation with x, y and z along a, b and c. Symmetry, and Kleinman's at low frequency, gives the entries that aren't listed, and all change sign in the inverted crystal.", "A powder's d is Kurtz and Perry's root mean square over orientations, which ignores phase matching. The largest d is a size, without its sign.", "The remaining notes are on the crystal's structure and ground state.", "The gap in r²SCAN+rVV10 is typically 20 to 30% too narrow, by our tests."], "caution": "The crystal's structure or ground state is in some doubt; see the notes after the results.", "structure": {"cell": {"a": 7.651, "b": 11.427, "c": 21.806}, "sites": [["Zr", "8a", 0, 0, 0], ["P", "16b", 0.1116, 0.062, 0.1613], ["S", "16b", 0.0148, 0.2229, 0.9844], ["S", "16b", 0.006, 0.224, 0.1696], ["S", "16b", 0.0116, 0.2762, 0.3316]], "relaxed_in": "r²SCAN+rVV10", "starting_structure": "a guess, made by putting other elements into another crystal's structure, and relaxing or resizing it with learned potentials"}, "values": {"powder_d_pm_per_V": 13.0, "largest_d_with_pump_and_harmonic_polarised_alike_pm_per_V": 20.0, "light_polarised_for_that_d": "at θ = 59° from z and φ = 90° from x", "d_pm_per_V": {"d32": -19.5, "d33": 16.1, "d31": -1.22}, "refractive_indices_for_light_polarised": {"along a": 2.017, "along b": 2.202, "along c": 2.436}, "miller_ratio_pm_per_V": 0.211}, "ground_state": {"method": "r²SCAN+rVV10", "program": "dft", "energy_above_hull_meV_per_atom": 16, "magnetic_order": "none"}, "notes_on_the_results": {"notes": ["Miller's ratio is the powder's d over the cube of the mean linear susceptibility. The run bounds its own numerical error at 0.04 pm/V in an entry of d.", "The remaining notes are on the crystal's structure and ground state.", "The crystal lies 16 meV per atom above another structure of this formula, one from the Materials Project in space group P4_2/m."]}, "run_times": {"this_property": ["r²SCAN DFPT Raman tensors and χ⁽²⁾ with their ground state (18 atoms, 24 k-points, further k-points of its own for the field's response): 60 s on 16 vCPUs (AMD EPYC)."]}}